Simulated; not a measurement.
{"material": "amorphous Si₅₄Al₃₁P₁₅ oxide", "nominal_atomic_percent": {"Al": 10.62, "O": 65.75, "P": 5.14, "Si": 18.49}, "how_its_cells_were_made": "The learned potential PET-MAD-S 1.6 cooled 6 melts of about 102 atoms (starting temperature 3900 to 4400 K) at 86 to 97 K/ps, with its pressure corrected to DFT's, to 45% of their starting temperature, and then to 300 K in a few ps. VASP, in r²SCAN+rVV10 without spin, then relaxed each glass's atoms and volume at 0 K. Springs kept the hot anions from pairing. So fast a quench leaves more disorder than a real glass has, and the composition may really crystallise or unmix.", "cell": "Number 3 of 5. One cell's values scatter about the glass's.", "atoms_in_the_cell": {"Al": 10, "O": 66, "P": 6, "Si": 18}, "structure": {"method": "A learned potential's quench, last relaxed in r²SCAN+rVV10 by our DFT code.", "cubic_cell_side_angstrom": 11.233, "positions_angstrom": {"Al": [[10.41, 1.33, 7.22], [5.79, 9.84, 3.75], [8.77, 8.96, 3.0], [4.16, 2.29, 11.1], [5.89, 8.56, 9.4], [2.48, 0.27, 2.81], [6.28, 9.04, 1.09], [7.51, 8.89, 5.88], [10.25, 3.35, 11.22], [2.82, 8.27, 8.26]], "O": [[5.66, 0.27, 4.47], [1.75, 0.6, 4.34], [1.43, 7.31, 8.48], [7.81, 0.47, 0.12], [6.03, 2.76, 3.31], [0.72, 2.71, 3.34], [9.16, 10.44, 2.18], [11.2, 7.22, 6.24], [2.49, 9.95, 8.3], [5.72, 7.67, 0.04], [10.68, 4.88, 3.97], [8.66, 6.49, 11.03], [2.4, 2.24, 0.09], [5.23, 3.46, 0.74], [6.35, 4.84, 10.18], [11.01, 4.42, 10.04], [4.23, 2.98, 9.5], [8.74, 1.21, 7.57], [2.83, 4.99, 5.04], [6.6, 10.58, 2.08], [3.72, 7.7, 6.83], [6.18, 9.85, 10.65], [0.09, 5.19, 7.69], [7.76, 8.09, 1.65], [9.08, 8.54, 6.36], [8.77, 5.92, 2.47], [2.6, 1.37, 8.11], [7.1, 3.1, 8.47], [7.24, 10.6, 6.23], [5.1, 0.87, 11.19], [10.85, 2.81, 8.12], [4.03, 4.36, 2.87], [5.31, 9.28, 7.84], [3.28, 7.0, 3.33], [10.06, 7.27, 8.79], [4.81, 9.29, 5.23], [10.71, 1.57, 5.51], [4.04, 7.79, 9.56], [0.26, 0.15, 7.87], [3.97, 2.74, 4.84], [6.19, 1.53, 6.66], [8.57, 3.41, 10.7], [1.65, 2.9, 5.77], [3.71, 1.58, 2.5], [10.05, 8.2, 3.89], [8.4, 5.32, 8.75], [2.87, 9.77, 2.85], [1.59, 5.12, 2.6], [3.18, 7.92, 0.9], [5.12, 8.69, 2.48], [1.81, 3.81, 8.84], [3.6, 3.68, 7.06], [1.38, 0.4, 1.43], [4.27, 5.62, 0.08], [6.28, 7.66, 6.29], [7.38, 9.09, 4.12], [6.56, 5.54, 1.3], [1.53, 0.17, 10.21], [11.15, 1.82, 11.16], [8.19, 1.7, 2.32], [7.41, 7.8, 9.09], [6.61, 0.57, 9.01], [7.81, 1.41, 4.82], [8.27, 3.86, 4.0], [8.89, 6.24, 5.13], [10.62, 4.04, 1.5]], "P": [[4.99, 8.48, 6.52], [0.29, 4.03, 8.67], [6.69, 0.6, 5.54], [1.29, 1.17, 0.13], [5.62, 4.84, 0.28], [3.0, 3.58, 5.66]], "Si": [[4.18, 7.25, 11.08], [9.12, 5.23, 3.91], [6.41, 0.24, 10.55], [2.93, 5.42, 3.41], [7.26, 1.59, 7.97], [8.62, 6.8, 9.38], [0.81, 1.83, 4.71], [0.28, 4.16, 2.79], [7.72, 4.1, 9.54], [3.5, 8.37, 2.46], [7.96, 6.5, 1.24], [3.08, 2.87, 8.44], [9.88, 7.57, 5.37], [7.58, 2.48, 3.58], [1.69, 0.06, 8.55], [0.07, 6.85, 7.82], [4.44, 2.8, 3.24], [8.0, 0.2, 1.7]]}}, "density": {"method": "The volume that VASP's r²SCAN+rVV10 gave after the learned potential's quench.", "known_error": "It was 4% from the measured density (root mean square) in 45 oxide glasses and dense films.", "g_per_cm3": 2.36}, "thermal_conductivity": {"method": "Calculated by the harmonic theory of Allen and Feldman, in r²SCAN+rVV10 without spin, by our plane-wave PAW DFT code. That relaxed the cell's atoms again at its volume, to 0.003 eV/Å, and found its force constants by perturbation theory, at 500 eV and Γ. They were interpolated to 4×4×4 wavevectors, with the long-ranged forces of the Born charges. A mode's diffusivity sums its couplings to the others by the heat flux, and we gave that sum's delta function a Gaussian's standard deviation of 1.5 meV, which is four spacings of the lower half of the modes. The modes have Bose–Einstein statistics, and the structure is frozen at every temperature. Anharmonicity, the long free paths of sound waves, any electrons' heat and a film's interfaces are left out.", "known_error": "It usually reads low, and it failed its check on films. For about 55 bulk oxide glasses at room temperature, it gave a median 0.8 of the measured value, and 0.65 to 1.1 for eight in ten. About a quarter of those were measured as diffusivities, which we multiplied by our own heat capacities. For 19 oxide and nitride films the median was 0.8 too, but that range was 0.5 to 1.6, and it predicted the changes between one laboratory's films no better than assuming none. In–Zn and In–Ga–Zn oxides read 0.45 to 0.75, and no oxide of Hf or Zr could be checked. Other temperatures are nearly unchecked, and the cold values can be much lower still, as Si₃N₄'s was at 100 K.", "at_300_k_w_per_m_k": 0.877, "along_x_y_and_z_at_300_k_w_per_m_k": [0.747, 0.914, 0.97], "by_temperature_w_per_m_k": {"100 K": 0.428, "150 K": 0.603, "200 K": 0.724, "250 K": 0.812, "300 K": 0.877, "400 K": 0.966, "500 K": 1.02, "600 K": 1.06}}, "dielectric_response": {"method": "Perturbation theory in r²SCAN+rVV10 by our DFT code, on a shifted 2×2×2 mesh, with the ions' part from the harmonic modes at Γ. One soft mode can dominate that part in a cell.", "known_error": "These weren't themselves checked against measurements. In 356 oxide cells both constants were a median 2% above those of a method in VASP, whose static constant erred by about 25% against measured oxides. That one was 1.6 to 1.8 times too high for five of nine films with much La or Zr, and only 0.4 to 0.6 of the four highest measured constants, those of Nb₂O₅, SrTa₂O₆, LaLuO₃ and a bismuth borate.", "electronic_dielectric_constant": 2.22, "static_dielectric_constant": 4.24, "mean_born_charges_e": {"Al": 2.73, "O": -1.59, "P": 3.38, "Si": 3.19}}, "notes_on_the_results": {"remarks": ["One melt gave no relaxation. The relaxation stalled."]}, "run_times": ["r²SCAN+rVV10 relaxation, perturbation theory with a field and Allen–Feldman sums in our DFT code (100 atoms): 376 s on 16 vCPUs (AMD EPYC)."]}